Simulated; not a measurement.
{"formula": "KBe2MoF8", "space_group": "R-3", "property": "relaxed structure and formation energy", "method": {"name": "r²SCAN+U (U = 2.7 eV on Mo)", "program": "dft", "known_error": "On oxides and halides with a U in our tests, it missed measured formation enthalpies by 0.03 eV per atom and volumes by 1% on average. Its competing phases and elements may have used any of our builds. Put on one zero, their energies agreed within 0.13 meV per atom in nine of ten, but about one magnetic run in fifty ended in another state."}, "notes": ["A learned potential took the relaxation's first steps, and DFT finished it. No distortion of lower symmetry was looked for, except any that an order of spins or orbitals brings, so the crystal may be unstable against one.", "The hull is built from a list of measured and predicted phases of these elements, in the same method. Most of those were relaxed by a learned potential and then loosely by DFT, which in a few left the potential's cell as it was.", "The energies of the metals with a U, and of O₂, F₂ and Cl₂, each have a shift that is fitted to measured formation enthalpies.", "In our tests on fluorides of Cr and Co, the method favoured the metal's higher valence by about 0.2 eV per metal atom, which bears on the energy above the hull.", "A label such as F1 counts that element's sites, in the structure's order.", "The formation energy is relative to bcc K, hcp Be, Mo's fitted energy and F₂'s fitted energy.", "Our list of phases has no other structure of this formula, so none was compared.", "The gap in r²SCAN+U may be too narrow, but a U on Mo or W can also open a gap in a crystal that is really a metal.", "r²SCAN+U can choose the wrong magnetic order, or give one to a crystal that really has none."], "caution": "Some of these results are doubtful; see the notes after them.", "structure": {"cell": {"a": 4.836, "c": 23.015}, "sites": [["K", "3a", 0, 0, 0], ["Be", "6c", 0, 0, 0.2465], ["Mo", "3b", 0, 0, 0.5], ["F", "6c", 0, 0, 0.3104], ["F", "18f", 0.0113, 0.3075, 0.2206]], "relaxed_in": "r²SCAN+U (U = 2.7 eV on Mo)", "before_relaxation": {"source": "a calculated one from the Alexandria database", "space_group": "R-3", "cell": {"a": 4.958, "c": 23.645}, "sites": [["K", "3a", 0, 0, 0], ["Be", "6c", 0, 0, 0.2453], ["Mo", "3b", 0, 0, 0.5], ["F", "6c", 0, 0, 0.3081], ["F", "18f", 0.0185, 0.3066, 0.22]]}}, "values": {"formation_energy_eV_per_atom": -3.217, "energy_above_hull_meV_per_atom": 10, "band_gap_eV": 5.11, "gap_is_direct": false, "least_direct_gap_eV": 5.32, "density_g_per_cm3": 3.26, "volume_Å3_per_atom": 12.95, "magnetic_order": "ferromagnetic", "kind_of_order_is_decided_in_this_method": false, "net_moment_μB_per_formula_unit": 3.0, "dimensions_of_bonding": 3, "is_polar": false, "nearest_neighbours_Å": {"Be–F": 1.47, "Mo–F": 2.07, "K–F": 2.84}, "neighbours": {"K": "12 F (6 at 2.84 and 6 at 3.12 Å) [distorted KF₁₂ cuboctahedron]", "Be": "4 F (1 at 1.47 and 3 at 1.58 Å) [BeF₄ tetrahedron]", "Mo": "6 F at 2.07 Å [MoF₆ octahedron]", "F1": "1 Be at 1.47 Å and 3 K at 2.84 Å", "F2": "1 Be at 1.58 Å, 1 Mo at 2.07 Å and 1 K at 3.12 Å"}, "shortest_distances_of_other_pairs_Å": {"Be–Mo": 3.34, "K–Be": 3.43}, "lowest_mixture_of_other_formulas": [{"formula": "KBe2F5", "space_group": "C2", "share_of_atoms": 0.667, "formation_energy_eV_per_atom": -3.443, "structure_is_by_analogy": true}, {"formula": "MoF3", "space_group": "R-3c", "share_of_atoms": 0.333, "formation_energy_eV_per_atom": -2.795, "structure_is_from": "the Materials Project"}], "energy_above_that_mixture_meV_per_atom": 10}, "notes_on_the_results": {"notes": ["Another state ties with parallel spins, which are shown by convention.", "The lowest orders that were compared lie within 1 meV per magnetic atom of each other, so in this method the crystal would order only below about 10 K, if at all, unless other pairs of spins couple more strongly.", "Through its 4 F, Be shares corners with 3 Mo. Through its 6 F, Mo shares corners with 6 Be. That count leaves out K.", "The magnetic order is undecided, since the lowest states are too close to rank with confidence.", "The gap depends on the order: in r²SCAN+U and on the same k-points, another state, with opposed spins and no net moment, has a gap that is 0.06 eV wider.", "Occupations of the d shells' natural orbitals, out of 1 for each spin, with U = 2.7 eV on Mo: Mo, majority 0.98 × 3, 0.22 × 2 and minority 0.19 × 2, 0.09, 0.07 × 2.", "The band gap runs from the top of the valence bands at the zone-boundary point k = (0, 0, 1.5) in the majority spin to the bottom of the conduction bands at the zone-boundary point k = (0, 0.5, 1) in the other. The least direct gap within one spin lies at a point near k = (0.31, −0.17, 1.33). Here k is in the reciprocal axes of the conventional cell."]}, "run_times": {"relaxation_and_ground_state": ["The learned potential PET-MAD, first guess at the structure, which DFT may not use (12 atoms): 17 s on 4 vCPUs (AMD EPYC).", "r²SCAN+U single point, 6 runs (spin-polarised): from 4 s (12 atoms, 49 k-points, light settings) to 8 s (12 atoms, 50 k-points, light settings) on 4 vCPUs, summing to 35 s.", "r²SCAN+U single point, 4 runs (spin-polarised): from 6 s (24 atoms, 24 k-points, light settings) to 53 s (24 atoms, 128 k-points) on 16 vCPUs (Intel Xeon), summing to 77 s.", "r²SCAN+U relaxation (12 atoms, 64 k-points, spin-polarised, 8 steps): 12 s on 16 vCPUs (Intel Xeon).", "r²SCAN+U single point (12 atoms, 49 k-points, light settings): 8 s on 4 vCPUs (Intel Xeon).", "r²SCAN+U single point with band energies, 2 runs (12 atoms, 256 k-points, spin-polarised): 9 s (bands at 41 k-points) and 14 s (bands at 70 k-points) on 16 vCPUs (Intel Xeon).", "Together these used 34 vCPU-minutes."]}}